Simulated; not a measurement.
{"formula": "Ba2YAlSe5", "space_group": "P-1", "property": "self-trapping of a carrier as a small polaron", "of": {"carrier": "electron"}, "method": {"name": "r²SCAN+rVV10 supercell at one k-point, searched from several distortions in PBEsol, with the carrier's self-interaction avoided by taking its energy from an orbital of the distorted, neutral cell and its forces from a run with a twentieth of it, and corrected for the cell's size", "program": "VASP 6.6.1, with our DFT code for the permittivities, and pydefect 0.10.1 for the correction", "known_error": "In 34 cases in oxides and halides, of which only three were free holes, it agreed with measurement on whether a carrier traps itself."}, "notes": ["A starting distortion around a single atom was calculated for Y and Ba, and for no other element.", "The remaining notes are on the crystal's structure and ground state.", "The gap in r²SCAN+rVV10 is typically 20 to 30% too narrow, by our tests."], "values": {"trapping_energy_eV": 0.0}, "structure": {"cell": {"a": 7.293, "b": 8.683, "c": 9.424, "alpha": 103.57, "beta": 102.9, "gamma": 107.46}, "sites": [["Ba", "2i", 0.1308, 0.4759, 0.2893], ["Ba", "2i", 0.1627, 0.991, 0.2951], ["Y", "2i", 0.4977, 0.2295, 0.998], ["Al", "2i", 0.3044, 0.3717, 0.6899], ["Se", "2i", 0.008, 0.7582, 0.5057], ["Se", "2i", 0.2037, 0.9108, 0.9453], ["Se", "2i", 0.2117, 0.4076, 0.9252], ["Se", "2i", 0.4815, 0.6499, 0.6876], ["Se", "2i", 0.488, 0.1866, 0.6852]], "relaxed_in": "r²SCAN+rVV10", "starting_structure": "a guess, made by putting other elements into another crystal's structure, and relaxing or resizing it with learned potentials"}, "ground_state": {"method": "r²SCAN+rVV10", "program": "our DFT code", "energy_above_hull_meV_per_atom": 0, "magnetic_order": "none"}, "notes_on_the_results": {"notes": ["The supercell has 54 atoms, and its images lie 10.6 Å apart. In that cell, at one mean-value k-point, away from Γ, VASP relaxed four starting distortions with PBEsol, and then with r²SCAN+rVV10 the lowest that stayed localised and the likeliest that didn't. In r²SCAN+rVV10, at that k-point, the undistorted cell's lowest empty orbital is 68% on Y, 20% on Ba and 12% on Se, counting only what lies within spheres about the atoms, which would miss much of it if it is s-like. The electron's level is the energy of the lowest empty orbital of the distorted, neutral cell.", "A localised electron is only metastable, and costs 0.40 eV more than a free one at the conduction-band bottom. So the trapping energy is given as 0. Its level lies 0.08 eV above that edge, and the distortion costs 0.32 eV.", "The carrier is shared by two Y, which close from 4.00 to 3.87 Å and hold 35% of its orbital each.", "These energies already include pydefect's correction for the cell's small size, mostly for the ions' polarisation beyond it. It lowers the electron's energy by 0.16 eV and deepens its level by 0.32 eV, but those parts depend on the supercell, and only the totals belong to the crystal. The correction uses a high-frequency permittivity of 5.3 to 5.6 by axis, and a static permittivity of 11.5 to 12.5 by axis."]}, "run_times": {"this_property": ["Our DFT code, r²SCAN single point (18 atoms, 24 k-points): 19 s on 4 vCPUs (AMD EPYC).", "Our DFT code, r²SCAN single point (18 atoms, 80 k-points): 17 s on 16 vCPUs (AMD EPYC).", "Our DFT code, r²SCAN single point with band energies, 3 runs (18 atoms, 24 k-points): from 10 s (bands at 14 k-points) to 22 s (bands at 93 k-points) on 16 vCPUs (AMD EPYC), summing to 44 s.", "Our DFT code, r²SCAN DFPT Γ-point phonons, permittivity and Born charges with their ground state (18 atoms, 36 k-points, further k-points of its own for the field's response): 94 s on 16 vCPUs (AMD EPYC).", "pydefect, finite-size charge corrections, 5 runs: 2 to 5 s each on 4 vCPUs, summing to 17 s."]}}